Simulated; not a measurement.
{"formula": "Na3YNp2S6", "space_group": "C2/m", "property": "effective masses", "method": {"name": "r²SCAN without spin–orbit coupling or phonons, as the bare bands' conductivity masses, averaged over each edge's carriers at 300 K", "program": "Our DFT code and BoltzTraP2 26.3.1", "known_error": "We have no test on magnets or on f bands, whose masses depend strongly on the functional."}, "notes": ["A carrier's mass is the harmonic mean over directions.", "The distance to the next band is the least at one k-point, among the states within 0.1 eV of the edge.", "A density-of-states mass is that of one band with both spins which would hold as many carriers.", "The moments are held in their order, which a real crystal may have lost at 300 K. Another order, even of nearly the same energy, can halve or double a heavy mass.", "In reality an actinide's 5f bands are much changed by spin–orbit coupling and by correlation, which are left out, so the figures for any edge that is made of them are only a rough guide.", "Coordinates of k are in the reciprocal axes of the conventional cell.", "The remaining notes are on the crystal's structure and ground state.", "A partly filled 5f shell has several states in r²SCAN, and a calculation can end in one that is up to 0.1 eV per atom above the lowest, with another gap and another ranking of the magnetic orders.", "The ground state's moments on neptunium are the spins alone, without the orbital moments that spin–orbit coupling brings. The real moments on neptunium, and their order, may be quite different, or they may vanish.", "r²SCAN puts the filled 5f levels of neptunium too high and the empty ones too low, so the real gap may be much wider than r²SCAN's.", "With spin–orbit coupling a gap in r²SCAN is usually too narrow, so it needn't be nearer the real one than the gap without.", "r²SCAN can choose the wrong magnetic order, or give one to a crystal that really has none."], "caution": "Some of these results are doubtful; see the notes after them.", "structure": {"cell": {"a": 7.037, "b": 12.189, "c": 7.011, "beta": 109.55}, "sites": [["Na", "2a", 0, 0, 0], ["Na", "4g", 0, 0.3336, 0], ["Y", "2d", 0, 0.5, 0.5], ["Np", "4h", 0, 0.1667, 0.5], ["S", "4i", 0.25, 0, 0.7304], ["S", "8j", 0.2405, 0.3366, 0.7313]], "relaxed_in": "r²SCAN", "starting_structure": "a calculated one from the Alexandria database"}, "values": {"electron_mass_mₑ": 0.42, "electron_masses_by_direction_mₑ": {"along a": 0.34, "along b": 0.35, "normal to the ab plane": 0.76}, "electron_density_of_states_mass_mₑ": 0.72, "effective_density_of_conduction_states_at_300_K_per_cm3": 1.5e+19, "conduction_bottom_at": "zone-boundary point k = (0.5, 0.5, −0.5)", "distance_to_the_next_conduction_band_of_its_spin_eV": 0.46, "distance_to_the_conduction_bottom_of_the_other_spin_eV": 0.41, "hole_mass_mₑ": 1.4, "hole_masses_by_direction_mₑ": {"along b": 0.92, "along a": 0.96, "normal to the ab plane": 25}, "hole_density_of_states_mass_mₑ": 1.9, "effective_density_of_valence_states_at_300_K_per_cm3": 6.5e+19, "valence_top_at": "Γ", "distance_to_the_next_valence_band_of_its_spin_eV": 0.0, "distance_to_the_valence_top_of_the_other_spin_eV": 2.15}, "ground_state": {"method": "r²SCAN", "program": "our DFT code", "energy_above_hull_meV_per_atom": null, "magnetic_order": "ferromagnetic", "kind_of_order_is_decided_in_this_method": false}, "repeats": [{"of": "a calculation of effective masses", "report": ["Carrier masses, on the structure that our DFT code relaxed, by BoltzTraP2 on VASP's bands in r²SCAN without spin–orbit coupling, whose gap is 0.61 eV. They are averaged over the carriers in all of a band edge's valleys at 300 K, with one relaxation time. Below, k is in the reciprocal axes of the conventional cell.", "Electrons, whose edge lies at the zone-boundary point k = (0.5, 0.5, −0.5): 0.33 mₑ along a, 0.33 along b and 0.75 normal to the ab plane, with a harmonic mean of 0.41. Their density-of-states mass, that of one band with both spins which would hold as many carriers as all their valleys do, is 0.70 mₑ. At the edge's own wavevector, the next band of its spin lies 0.75 eV higher. Among the states within 0.1 eV of the edge, that vertical distance falls to about 0.52 eV. The other spin's edge lies about 0.42 eV higher.", "Holes, whose edge lies at Γ: 0.88 mₑ along b, 0.99 along a and 22.5 normal to the ab plane, with a harmonic mean of 1.37. Their density-of-states mass, that of one band with both spins which would hold as many carriers as all their valleys do, is 1.72 mₑ. At the edge's own wavevector, the next band of its spin lies 0.02 eV lower. Among the states within 0.1 eV of the edge, that vertical distance falls to zero. The other spin's edge lies about 2.22 eV lower.", "Each run chooses its own uniform k-mesh, which here has 192 points, so part of any difference from another run may be the mesh's.", "In reality an actinide's 5f bands are much changed by spin–orbit coupling and by correlation, which are left out, so the figures for any edge that is made of them are only a rough guide."], "run_times": {"this_calculation": ["BoltzTraP2, band interpolation and Boltzmann transport (12 atoms, 6 bands, 712 irreducible k-points): 30 s on 4 vCPUs (Intel Xeon)."]}}], "notes_on_the_results": {"notes": ["The gap of these bands, 0.68 eV, is well under HSE06's, 1.54, so their edges may be other states than the real ones, or have other shapes.", "The remaining notes are on the crystal's structure and ground state.", "The magnetic order is undecided, since the lowest states are too close to rank with confidence.", "The gap depends on the order: in r²SCAN and on the same k-points, another state, with opposed spins and no net moment, has a gap that is 0.28 eV wider.", "A run with spin–orbit coupling can settle in several states, so it was started both afresh and from the saved density of a run without the coupling. The start from the density gives the values with the coupling, since it ended 170 meV per Np atom below the fresh start, which had a gap of 0.10 eV. These starts can't rule out a still lower state. Each run that read the density was on our DFT code, and its time includes a repeat of the run that saved it."]}, "run_times": {"this_property": ["Our DFT code, r²SCAN single point with band energies, 6 runs (12 atoms, 192 k-points, spin-polarised): from 42 s (bands at 64 k-points) to 68 s (bands at 261 k-points) on 16 vCPUs (AMD EPYC), summing to 5.3 min.", "BoltzTraP2, band interpolation and Boltzmann transport (12 atoms, 7 bands, 704 irreducible k-points): 27 s on 4 vCPUs (AMD EPYC).", "Together these used 87 vCPU-minutes."]}}